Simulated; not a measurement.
{"formula": "Y4MgCr3O12", "space_group": "P-1", "property": "dielectric response", "method": {"name": "PBEsol+U (U = 2.8 eV on Cr) perturbation theory, at 0 K, in its magnetic order", "program": "dft", "known_error": "In our tests of PBEsol on magnetic insulators, nearly all with a U, the electronic permittivity was typically 17% above the measured one (17 crystals, whose mean errors ran from 5 to 40%), and the static one typically 15% off, mostly too high, and at worst by about 43% (19, many measured at room temperature)."}, "notes": ["The indices and the reflectance, at normal incidence, hold well below the gap and above the vibrations, and the polarisability is by Clausius and Mossotti's relation. A single permittivity is a mean over directions, and the single index and the reflectance follow from the mean electronic permittivity. The principal indices are listed lowest first, and the birefringence is their spread.", "Tensors have x along a and y in the plane of a and b, and a Born tensor is that of the atom at its site's listed position, with a row for each direction of the field. An element's sites are numbered in the structure's order.", "The listed frequencies are harmonic, at Γ and transverse, with each degenerate set given once. Stability away from Γ wasn't calculated.", "The remaining notes are on the crystal's structure and ground state.", "In our tests on oxides, the gap in r²SCAN with a U missed measured ones by 0.5 eV on average, and was about as often too wide as too narrow.", "r²SCAN+U can choose the wrong magnetic order, or give one to a crystal that really has none."], "caution": "Some of these results are doubtful; see the notes after them.", "values": {"static_permittivity": 21.1, "electronic_permittivity": 6.28, "ionic_permittivity": 14.8, "refractive_index": 2.51, "principal_refractive_indices": [2.371, 2.487, 2.654], "birefringence": 0.283, "reflectance_below_the_gap": 0.185, "electronic_polarisability_Å3_per_formula_unit": 33.0, "static_permittivity_tensor": [[23.1, 1.6, 2.2], [1.6, 20.6, -0.3], [2.2, -0.3, 19.5]], "electronic_permittivity_tensor": [[6.25, 0.35, 0.56], [0.35, 6.46, 0.22], [0.56, 0.22, 6.15]], "born_charges_e": [{"site": "Y1", "mean": 3.84, "tensor": [[4.46, 0.32, 0.14], [0.17, 3.45, 0.09], [0.08, 0.12, 3.62]]}, {"site": "Y2", "mean": 3.93, "tensor": [[3.71, -0.04, 0.17], [-0.15, 4.45, -0.05], [-0.08, -0.11, 3.62]]}, {"site": "Mg", "mean": 2.43, "tensor": [[2.53, -0.27, -0.43], [0.14, 2.7, -0.12], [0.3, -0.09, 2.06]]}, {"site": "Cr1", "mean": 3.09, "tensor": [[3.29, -0.26, 0.06], [-0.04, 3.32, 0.2], [-0.01, 0.18, 2.67]]}, {"site": "Cr2", "mean": 4.96, "tensor": [[4.98, 0.04, 0.6], [0.74, 5.49, 0.27], [0.81, -0.08, 4.42]]}, {"site": "Cr3", "mean": 3.29, "tensor": [[3.13, 0.15, -0.2], [-0.1, 3.37, 0.1], [0.25, 0.14, 3.36]]}, {"site": "O1", "mean": -2.39, "tensor": [[-2.67, -0.4, 0.37], [-0.54, -2.18, -0.19], [0.15, -0.16, -2.3]]}, {"site": "O2", "mean": -2.4, "tensor": [[-2.6, 0.62, -0.25], [0.62, -2.77, 0.16], [-0.09, 0.14, -1.83]]}, {"site": "O3", "mean": -2.54, "tensor": [[-3.07, 0.32, -0.22], [0.3, -2.55, 0.1], [-0.39, 0.08, -1.99]]}, {"site": "O4", "mean": -2.38, "tensor": [[-2.48, -0.61, 0.01], [-0.58, -2.78, 0.11], [0.07, 0.18, -1.87]]}, {"site": "O5", "mean": -2.55, "tensor": [[-2.24, -0.36, -0.33], [-0.53, -3.36, -0.51], [-0.56, -0.38, -2.04]]}, {"site": "O6", "mean": -2.41, "tensor": [[-2.07, 0.32, 0.1], [0.33, -1.71, 0.06], [0.16, 0.06, -3.45]]}], "infrared_active_frequencies_cm-1": [109, 141, 155, 177, 192, 199, 211, 233, 258, 276, 283, 308, 326, 334, 352, 359, 367, 373, 382, 398, 407, 431, 439, 452, 485, 512, 517, 526, 539, 548, 551, 580, 598], "permittivity_that_each_adds": [0.02, 0.33, 0.58, 1.8, 0.32, 3.04, 0.55, 1.35, 0.02, 0.36, 0.15, 0.62, 0.06, 0.33, 0.15, 0.3, 0.0, 0.63, 0.19, 0.45, 0.45, 0.59, 0.24, 0.73, 0.37, 0.21, 0.07, 0.05, 0.1, 0.3, 0.09, 0.19, 0.14], "other_optical_frequencies_cm-1": [140, 146, 161, 170, 176, 211, 246, 271, 304, 310, 337, 354, 392, 413, 462, 472, 485, 496, 519, 541, 559, 624, 650, 683], "highest_polar_longitudinal_frequency_cm-1": 685}, "structure": {"cell": {"a": 5.24, "b": 5.526, "c": 7.577, "alpha": 90.12, "beta": 90.12, "gamma": 90.16}, "sites": [["Y", "2i", 0.0182, 0.43, 0.749], ["Y", "2i", 0.4871, 0.9353, 0.7478], ["Mg", "1a", 0, 0, 0], ["Cr", "1b", 0, 0, 0.5], ["Cr", "1e", 0.5, 0.5, 0], ["Cr", "1h", 0.5, 0.5, 0.5], ["O", "2i", 0.1045, 0.9627, 0.253], ["O", "2i", 0.1939, 0.6968, 0.5553], ["O", "2i", 0.2066, 0.6843, 0.9479], ["O", "2i", 0.3083, 0.1983, 0.5537], ["O", "2i", 0.3197, 0.209, 0.9453], ["O", "2i", 0.3925, 0.4625, 0.2487]], "relaxed_in": "r²SCAN+U (U = 1 eV on Cr)", "starting_structure": "a guess, made by putting other elements into another crystal's structure, and relaxing or resizing it with learned potentials"}, "ground_state": {"method": "r²SCAN+U", "program": "dft", "energy_above_hull_meV_per_atom": 5, "magnetic_order": "ferrimagnetic"}, "notes_on_the_results": {"notes": ["In r²SCAN+U the gap is under 0.3 eV, so the crystal was relaxed again in PBEsol+U, with a U of 2.8 eV on Cr. These results are for that crystal, and the structure that is given is the one from which it began. The new cell is 1.2% smaller, and its gap on the k-mesh is 0.19 eV.", "The k-mesh may be coarse for the vibrations. It wasn't refined further, since a small error in their forces would change the static permittivity by under 4%.", "The least direct gap is only 0.31 eV in PBEsol+U, whose gaps are usually too narrow, so the electronic permittivity and the figures that grow with it may be too large. In our tests r²SCAN's ε∞ was 7% above measurement in GaAs, but 29% in Cu₂O, whose band edge has d states.", "Of the 14.8 that the ions add to the mean permittivity, 3.04 comes from the vibration at 199 cm⁻¹ (kinetic energy 41% Y, 41% O and 16% Cr), 1.80 from that at 177 cm⁻¹ (51% O, 29% Y and 19% Cr) and 1.35 from that at 233 cm⁻¹ (37% Y, 30% O and 26% Cr). The lowest vibration that adds 0.1 or more is at 141 cm⁻¹ (75% Y and 16% Cr), and adds 0.33. The polar vibrations' mean frequency, weighted by what each adds and taken over inverse squares, is 236 cm⁻¹.", "The lowest optical vibration's kinetic energy is 70% Y and 20% O, and the highest one's 100% O.", "With so narrow a gap the electronic permittivity can be far off.", "The structure's symmetry forbids piezoelectricity."]}, "run_times": {"this_property": ["PBEsol+U single point, 10 runs (20 atoms, spin-polarised): from 13 s (24 k-points, light settings) to 49 s (48 k-points) on 4 vCPUs, summing to 4.8 min.", "PBEsol+U single point, 2 runs (20 atoms, spin-polarised): 29 s (192 k-points) and 51 s (180 k-points) on 16 vCPUs.", "PBEsol+U search for the lowest filling of the orbitals, 2 runs (20 atoms, 12 k-points, spin-polarised, light settings): 16 to 74 s each on 4 vCPUs (Intel Xeon).", "PBEsol+U relaxation (20 atoms, 90 k-points, spin-polarised, 6 steps): 26 s on 16 vCPUs (AMD EPYC).", "PBEsol+U single point with band energies, 3 runs (20 atoms, 180 k-points, spin-polarised): from 22 s (bands at 15 k-points) to 35 s (bands at 296 k-points) on 16 vCPUs (AMD EPYC), summing to 82 s.", "PBEsol+U DFPT Γ-point phonons, permittivity and Born charges with their ground state (20 atoms, 180 k-points, further k-points of its own for the field's response, spin-polarised): 17 min on 16 vCPUs (AMD EPYC).", "Together these used 5.7 vCPU-hours."]}}